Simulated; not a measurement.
{"formula": "LaMg9Rh3", "space_group": "C2/m", "property": "barrier to an atom's migration", "of": {"atom": "Mg", "mechanism": "vacancy", "path": "the easiest that leads in all three directions"}, "method": {"name": "r²SCAN in a supercell, on paths from nudged elastic bands in the learned potential PET-MAD", "program": "The DFT code, with UPET 0.3.1 and ASE 3.30 for the paths", "known_error": "For vacancies in eight pure metals in our tests, plain r²SCAN missed measured barriers by 0.12 eV on average."}, "notes": ["The barrier is the least energy, above the lowest form of one isolated vacancy, at which the hops that were found join into one network in three directions. The energy to make the vacancy, its binding to other defects, and zero-point motion are left out.", "The supercell has 65 atoms and repeats every 10.8 Å, with the crystal's lattice held. The vacancy is neutral, since the crystal is a metal.", "The potential's own figures and the hops' lengths come from structures that the learned potential PET-MAD relaxed and DFT didn't. The potential was trained on r²SCAN.", "An element's sites are numbered in the order in which the structure lists them.", "The search follows a limited number of forms and hops, and can miss a lower path.", "Fixed settings of the search for hops, unless a run says otherwise: BFGS relaxes the defect's forms to 0.015 eV/Å or for 150 steps, whichever comes first. Each hop is first relaxed halfway along, in up to 5 of the roomiest ways past the atoms in between. Only hops that may bear on a barrier, and a few more, get a band, by one of those ways. Another way gets one only if its middle lies below that band's top, so a lower way can be missed. A band starts with 5 to 9 images between its ends, and has springs of 1 eV/Å² and the improved tangent. FIRE moves it to 0.3 eV/Å or for 25 steps, and then, with its top image climbing and looser limits for the others, to 0.04 eV/Å or for 80 steps. A band that passes a resting place is split there. A top image that hasn't settled is then moved on its own, by BFGS. A hop is given up if its ends relax to other places, if over 0.12 eV/Å is left on its top image, or if an atom jumps over 2.2 Å between images. In a larger cell BFGS relaxes each form and saddle to 0.01 eV/Å or for 110 steps, with a saddle kept from moving along its unstable mode, or along its band if none is found. It counts as lost there if its fastest atom's distance to one of its 4 nearest neighbours changes by over 0.3 Å. Any band still running 120 minutes into the search is stopped, and so is any relaxation at 180 minutes.", "Fixed settings of the denser bands in PET-MAD: up to 12 hops that still have no saddle, and may decide the easiest path or the barrier that was asked for, get such bands from two starts, and keep the lower. Those have 7 to 35 images between their ends, whatever number the run has set, and springs of 5 eV/Å². FIRE moves them whole for up to 250 steps, and only then do their top images climb, by BFGS. They are given up 220 minutes into the search, and in this potential the search's other two limits on time are 180 minutes longer than usual.", "Fixed settings of DFT's correction of a hop: it takes up to 10 quasi-Newton steps, which start from the potential's force constants and move no atom over 0.2 Å. They end once the next is predicted to change the energy by under 0.02 eV, or 0.06 after the last that is allowed, and that change is added. A saddle whose first forces reach 0.15 eV/Å (rms) is also tested by a step off it, if any step is left."], "caution": "Some of these results are doubtful; see the notes after them.", "values": {"barrier_in_all_three_directions_eV": 0.61, "hops_calculated_in_DFT": [{"between": "Mg3 and the split form on Mg2/Mg2", "atoms_move_by_Å": [2.93, 1.42], "saddle_above_the_lowest_form_eV": 0.4}, {"between": "Mg3 and the split form on Mg2/Mg2", "atoms_move_by_Å": [2.92, 1.45], "saddle_above_the_lowest_form_eV": 0.57}, {"between": "the split form on Mg2/Mg2 and Mg1", "atoms_move_by_Å": [2.88, 1.42], "saddle_above_the_lowest_form_eV": 0.61}, {"between": "Mg3 and the split form on Mg2/Mg2", "atoms_move_by_Å": [3.18, 1.45], "saddle_above_the_lowest_form_eV": 0.86}, {"between": "Mg3 and Mg1", "length_Å": 3.06, "direction": "along ⟨211⟩", "saddle_above_the_lowest_form_eV": 0.87}], "energy_above_the_lowest_form_eV": {"Mg3": 0.0, "the split form on Mg2/Mg2": 0.26, "Mg1": 0.34}, "neighbours_of_the_atom_that_moves_farthest": {"at_the_limiting_saddle": "1 Rh at 2.64 Å and 5 Mg at 2.82 to 3.29 Å", "nearest_other_atom_there": "Mg at 3.32 Å", "nearest_Rh_there_had_they_not_moved": "2.40 Å", "nearest_Rh_when_it_is_on_its_lattice_site": "2 at 2.83 Å"}, "by_the_learned_potential_alone": {"barrier_in_all_three_directions_without_size_correction_eV": 0.54, "energies_along_the_limiting_hop_without_size_correction_eV": [0.22, 0.29, 0.45, 0.54, 0.39, 0.19, 0.08], "limiting_hop_bows_by_Å": 0.2}}, "structure": {"cell": {"a": 5.662, "b": 13.594, "c": 7.273, "beta": 112.75}, "sites": [["La", "2a", 0, 0, 0], ["Mg", "2d", 0, 0.5, 0.5], ["Mg", "8j", 0.1185, 0.3853, 0.2134], ["Mg", "8j", 0.1491, 0.1769, 0.3252], ["Rh", "2c", 0, 0, 0.5], ["Rh", "4e", 0.25, 0.25, 0]], "relaxed_in": "r²SCAN", "starting_structure": "a calculated one from the Alexandria database"}, "ground_state": {"method": "r²SCAN", "program": "dft", "energy_above_hull_meV_per_atom": 77, "magnetic_order": "none"}, "notes_on_the_results": {"notes": ["As the potential relaxes it in this supercell, without DFT, the vacancy is lowest at Mg3 (1 atom of La has moved 2.4 Å). It is 0.08 eV higher at Mg1; and 0.22 eV higher when split, with one Mg between two empty sites, Mg2 and Mg2, that lie 2.87 Å apart (that Mg has 2 Rh at 2.62 Å and 10 Mg at 3.28 to 3.71 Å). A plain vacancy at Mg2 isn't stable.", "For 1 of the other forms, DFT's energy is that of a structure which the potential relaxed and DFT didn't, since DFT's forces on it were already small. Only hops between Mg's own sites were tried, though in an alloy a path through another element's may be lower.", "The barrier isn't corrected for the strain between the defect and its periodic copies, which is often worth 0.1 eV. The potential's correction, from a cell of 260 atoms (17.4 Å), wasn't applied, since the potential misses r²SCAN's energy for a form or saddle here by over 0.2 eV. With the larger cell's energies, the potential's own barrier would go from 0.54 to 0.67 eV. No elastic band was run there, and its forms and saddles were only relaxed again, so one of them may have turned into another.", "On the potential's vacancy and saddle, r²SCAN found forces of 0.07 eV/Å (rms). Relaxing them in r²SCAN moved atoms by up to 0.21 Å. That took 1 step for the vacancy and 2 steps for the saddle.", "Of 21 candidate hops, the potential has a finished band for 16. With no correction for the cell's size, it has the limiting hop's top at 0.54 eV. The lowest hops that this calculation left to the potential are one from Mg3 to Mg3, of 3.55 Å along [1 0 −1], with its top at 0.75 eV; one from Mg3 to Mg3, in which 2 atoms move, but not in step, by 3.18 and 2.92 Å, at 0.78 eV; one from Mg3 to Mg3, in which 2 atoms move, but not in step, by 3.18 and 2.93 Å, at 0.78 eV. Those with no finished band include one from Mg3 to the split form on Mg2/Mg2, in which 2 atoms move, by 3.21 and 1.42 Å, whose roughly relaxed middle lies at 1.06 eV.", "The easiest path, which crosses the crystal along c, takes 0.50 eV, by a calculation that rests partly on structures which only the potential relaxed.", "In the supercell the potential has 0.43 eV for the saddle that limits its own easiest path, and on the same structures, with no atom moved, a second potential, PET-OMat, has 0.21 eV."]}, "run_times": {"this_property": ["The learned potential PET-MAD, relaxations and nudged elastic bands for a vacancy's hops, then single points of the smaller cell in PET-OMat (64 atoms, at least 16 paths, minima and saddles relaxed again with 259 atoms): 42 min on 16 vCPUs (AMD EPYC).", "The learned potential PET-MAD, finite-difference Hessian to precondition DFT's steps, 8 runs (64 atoms): 49 to 62 s each on 4 vCPUs, summing to 7.2 min.", "r²SCAN single point, 16 runs (64 atoms, 48 k-points): 81 s to 5.2 min each on 16 vCPUs, summing to 52 min.", "Together these used 25 vCPU-hours."]}}